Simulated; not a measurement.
{"formula": "SiSeS", "space_group": "C2/m", "property": "dielectric response", "method": {"name": "r²SCAN perturbation theory for the field, and r²SCAN+rVV10 finite displacements for the vibrations, at 0 K", "program": "dft", "known_error": "In our tests against measurements, in r²SCAN, electronic permittivities of main-group and closed-shell compounds were typically 4% too high (65 crystals), and static ones under 20 were 4% off (85, mostly measured at room temperature)."}, "notes": ["The indices and the reflectance, at normal incidence, hold well below the gap and above the vibrations, and the polarisability is by Clausius and Mossotti's relation. A single permittivity is a mean over directions, and the single index and the reflectance follow from the mean electronic permittivity. The principal indices are listed lowest first, and the birefringence is their spread.", "Tensors have x along a and y in the plane of a and b, and a Born tensor is that of the atom at its site's listed position, with a row for each direction of the field.", "The listed frequencies are harmonic, at Γ and transverse, with each degenerate set given once. Stability away from Γ wasn't calculated.", "The remaining notes are on the crystal's structure and ground state.", "The gap in r²SCAN+rVV10 is typically 20 to 30% too narrow, by our tests."], "structure": {"cell": {"a": 11.296, "b": 5.684, "c": 5.688, "beta": 120.38}, "sites": [["Si", "4g", 0, 0.2439, 0], ["Se", "4i", 0.3734, 0, 0.6543], ["S", "4i", 0.1137, 0, 0.9046]], "relaxed_in": "r²SCAN+rVV10", "starting_structure": "a calculated one from the Open Quantum Materials Database"}, "values": {"static_permittivity": 5.52, "electronic_permittivity": 4.34, "ionic_permittivity": 1.18, "refractive_index": 2.08, "principal_refractive_indices": [1.871, 2.031, 2.323], "birefringence": 0.451, "reflectance_below_the_gap": 0.123, "electronic_polarisability_Å3_per_formula_unit": 9.91, "static_permittivity_tensor": [[3.84, 0, 0.31], [0, 8.39, 0], [0.31, 0, 4.34]], "electronic_permittivity_tensor": [[3.63, 0, 0.26], [0, 5.4, 0], [0.26, 0, 3.99]], "born_charges_e": [{"site": "Si", "mean": 2.37, "tensor": [[1.31, 0, 0.12], [0, 4.27, 0], [0.07, 0, 1.53]]}, {"site": "Se", "mean": -1.06, "tensor": [[-0.28, 0, -0.27], [0, -1.86, 0], [-0.15, 0, -1.02]]}, {"site": "S", "mean": -1.31, "tensor": [[-1.02, 0, 0.15], [0, -2.41, 0], [0.08, 0, -0.5]]}], "infrared_active_frequencies_cm-1": [135, 166, 272, 437, 471, 570], "permittivity_that_each_adds": [0.01, 0.02, 0.07, 0.93, 0.1, 0.06], "other_optical_frequencies_cm-1": [61, 120, 125, 167, 227, 349, 375, 428, 574], "highest_polar_longitudinal_frequency_cm-1": 584}, "ground_state": {"method": "r²SCAN+rVV10", "program": "dft", "energy_above_hull_meV_per_atom": 15, "magnetic_order": "none"}, "notes_on_the_results": {"notes": ["Of the 1.18 that the ions add to the mean permittivity, 0.93 comes from the vibration at 437 cm⁻¹ (kinetic energy 66% Si and 33% S) and 0.10 from that at 471 cm⁻¹ (79% Si and 20% Se). The polar vibrations' mean frequency, weighted by what each adds and taken over inverse squares, is 424 cm⁻¹. That leaves out those under 272 cm⁻¹, which together add only 0.03.", "The lowest optical vibration's kinetic energy is 83% Se and 17% S, and the highest one's 74% Si and 24% S.", "The structure's symmetry forbids piezoelectricity."]}, "run_times": {"this_property": ["r²SCAN+rVV10 finite-difference Γ-point phonons with their ground state (6 atoms, 120 k-points): 33 s on 16 vCPUs (AMD EPYC).", "r²SCAN DFPT permittivity and Born charges with their ground state (6 atoms, 120 k-points, further k-points of its own for the field's response): 9 s on 16 vCPUs (AMD EPYC).", "Together these used 11 vCPU-minutes."]}}